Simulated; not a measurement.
{"formula": "Rb2Mg5As4", "space_group": "Cmcm", "property": "point defect", "of": {"defect": "Rb vacancy"}, "method": {"name": "HSE06 supercell at one k-point, with the atoms held where r²SCAN+rVV10 left them after a search in PBEsol, and corrected for its size", "program": "VASP 6.6.1, with our DFT code for the band gap and the permittivities, and pydefect 0.10.1 for the correction", "known_error": "This sort of defect wasn't checked systematically, but donors' levels deeper than 0.1 eV were 0.3 eV from measured ones on average, and anion vacancies' 0.5 eV; it binds localised holes less deeply than our study in r²SCAN, by up to 2 eV in the widest gaps."}, "notes": ["Charges from +1 to −1 were calculated, in a supercell of 66 atoms whose images lie 12.2 Å apart. There, at one mean-value k-point, away from Γ, VASP relaxed five defect structures with PBEsol, and then, with r²SCAN+rVV10, the best at each charge that the defect held. A relaxation stops, often at its first step in the second functional, once it is predicted to gain under 4 meV more in the first or 8 meV in the second, and that gain is counted. One that runs out of steps may have up to 50 meV left. The size correction (after Kumagai and Oba) uses a static permittivity of 11.1 to 12.8 by axis.", "A shallow level's depth isn't the hybrid's own, since the model takes its mass and permittivity from the study in r²SCAN.", "The remaining notes are on the crystal's structure and ground state.", "The gap in r²SCAN+rVV10 is typically 20 to 30% too narrow, by our tests."], "caution": "Some of these results are doubtful; see the notes after them.", "structure": {"cell": {"a": 12.218, "b": 7.332, "c": 12.309}, "sites": [["Rb", "8e", 0.2123, 0, 0], ["Mg", "4c", 0, 0.0061, 0.25], ["Mg", "8f", 0, 0.3588, 0.6093], ["Mg", "8g", 0.1441, 0.3741, 0.25], ["As", "8f", 0, 0.2726, 0.0964], ["As", "8g", 0.1567, 0.7452, 0.25]], "relaxed_in": "r²SCAN+rVV10", "starting_structure": "a guess, made by putting other elements into another crystal's structure, and relaxing or resizing it with learned potentials"}, "values": {"host_band_gap_eV": 2.1, "stable_charges": [0, -1], "further_charges_may_be_stable": true, "transition_levels": [{"charges": "0/-1", "above_valence_band_eV": 0.06, "below_conduction_band_eV": 2.04, "kind": "shallow acceptor"}]}, "ground_state": {"method": "r²SCAN+rVV10", "program": "our DFT code", "energy_above_hull_meV_per_atom": 0, "magnetic_order": "none"}, "notes_on_the_results": {"notes": ["VASP then ran HSE06 on two of the defect's structures and on the perfect cell, with the atoms held. Those are the states that were stable in r²SCAN or might become so, and the hybrid hasn't tested any other charge. The valence-band top is the perfect cell's highest level, moved by r²SCAN's step from its k-point to the true top, and the gap of 2.1 eV is HSE06's by our DFT code.", "As the Fermi level rises through the gap, the defect's charge goes from 0 to −1. (0/−1) is shallow: no deeper state of its hole was found, and a hydrogen-like model with a calculated band mass of 0.61 free-electron masses binds it by roughly 0.06 eV. No positive state was found to be stable in the gap (but no starting structure put a second hole into the first one's distortion).", "Counting from the valence-band top, the study from r²SCAN+rVV10's energies, in the same gap, has (0/−1) at 0.27 eV. That study's energy at a charge of 0 isn't plain r²SCAN's, whose self-interaction tends to spread a carrier. The trapped hole's energy is taken from its orbital, as calculated in the same structure without that carrier.", "At a charge of −1, its 8 nearest As (at first 3.48 to 4.07 Å away) move about 0.05 Å outwards, its 10 nearest Mg (at first 3.66 to 4.21 Å away) move about 0.05 Å inwards, and its 2 nearest Rb (at first 3.78 Å away) move about 0.25 Å inwards.", "In HSE06 some of the charge is in a band at a charge of 0, so that state is left out.", "These further numbers aren't settled. A state at a charge of 0 isn't counted, since some of the charge is in a band. If it is counted, then by HSE06's own states, at 0 and −1, (0/−1) lies 0.09 eV above the valence-band top. The energy of so spread a hole depends on the cell. At its one k-point, the perfect crystal's highest filled level lies 0.14 eV below the valence-band top, and the hole gains up to 0.08 eV by exchange with itself."]}, "run_times": {"this_property": ["Our DFT code, r²SCAN single point (22 atoms, 16 k-points): 16 s on 4 vCPUs (Intel Xeon).", "Our DFT code, r²SCAN single point (22 atoms, 81 k-points): 9 s on 16 vCPUs (AMD EPYC).", "Our DFT code, r²SCAN single point with band energies, 2 runs (22 atoms, 16 k-points): 6 s (bands at 17 k-points) and 18 s (bands at 43 k-points) on 16 vCPUs.", "Our DFT code, r²SCAN single point with band energies, 2 runs (22 atoms): 28 s (16 k-points, bands at 8 k-points) and 37 s (32 k-points, bands at 4 k-points) on 4 vCPUs (Intel Xeon).", "Our DFT code, HSE06 single point with band energies (22 atoms, 24 k-points, bands at 1 k-point): 1.9 min on 32 vCPUs (Intel Xeon).", "Our DFT code, r²SCAN DFPT Γ-point phonons, permittivity and Born charges with their ground state (22 atoms, 32 k-points, further k-points of its own for the field's response): 2.5 min on 16 vCPUs (AMD EPYC).", "pydefect, finite-size charge corrections, 13 runs: 2 to 3 s each on 4 vCPUs, summing to 30 s.", "Its runs, timed or not, include those on the perfect crystal, and the semilocal search for the defect's structures."]}}